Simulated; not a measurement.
{"formula": "Ga5Al", "space_group": "I4/mcm", "property": "Bader charges", "method": {"name": "r²SCAN, with Bader's analysis of the density", "program": "our DFT code", "known_error": "In our tests on over 100 crystals, our DFT code's and VASP's mean charges of an element differed by 0.01 e in the median, and by about 0.3 e at most, in perchlorates, where our DFT code's match a calculation with all the electrons."}, "notes": ["Sites are numbered by element in the order of the structure's list, and are given only where an element's atoms differ by 0.05 e or more.", "A Bader charge is not an oxidation state: in a salt it's usually smaller, and in an alloy it also counts how the atoms share the space.", "Our own script averages the atoms' charges, and gives any maximum of the density on a bond between two like atoms of a non-metal or metalloid to those atoms.", "Electrons between the atoms, as in an electride, count as an atom's unless the density has a maximum there."], "values": {"mean_charges_e": {"Ga": -0.16, "Al": 0.79}, "charges_of_unlike_sites_e": {"Ga1": -0.26, "Ga2": -0.13}, "mean_basin_volumes_Å3": {"Ga": 19.5, "Al": 12.6}}, "structure": {"cell": {"a": 6.345, "c": 10.919}, "sites": [["Ga", "4c", 0, 0, 0], ["Ga", "16l", 0.1464, 0.6464, 0.1317], ["Al", "4a", 0, 0, 0.25]], "relaxed_in": "r²SCAN", "starting_structure": "a calculated one from the Alexandria database"}, "ground_state": {"method": "r²SCAN", "program": "our DFT code", "energy_above_hull_meV_per_atom": 108, "magnetic_order": "none"}, "run_times": {"this_property": ["Our DFT code, r²SCAN single point with Bader charges (12 atoms, 432 k-points): 33 s on 4 vCPUs (AMD EPYC)."]}}